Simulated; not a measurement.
{"material": "amorphous SiO₂/largely crystalline HfO₂ with an oxide layer of 75% U and 25% Te", "family": "dipole layers between amorphous silica and largely crystalline hafnia", "design": {"dopant": "Te", "codopant": "U", "share": 75}, "added_cations_1e14_per_cm2": {"Te": 1.81, "U": 5.44}, "method": "Learned potentials made this structure. NEP89 quenched the two films, and PET-MAD relaxed them, and then, with every mass set to 25 u, melted the middle of the stack at 5000 K, held it at 3200 K for 4.5 ps, cooled it to 1400 K in 9 ps and then to 100 K, and relaxed it. r²SCAN at 500 eV (PAW, Γ point, dipole correction) then relaxed it for up to 12 steps, towards 0.12 eV/Å. Atoms tagged 0 stayed where the potentials put them, and those tagged 2 moved as one body. The undoped stacks' and crystalline oxides' values were calculated beforehand in the DFT code, with the same PAW files. A threshold shift is the vacuum step of a blank, which is the same stack with a layer of HfO₂, less this stack's.", "check_against_measurements": "This method missed its check: for six elements, differences between mean shifts were 0.32 V off, where 0.25 was allowed and predicting no change gives 0.44. That supports a large change's direction, and not its size. The other quantities are unchecked. No measured shift was compared for Te. No measured shift was compared for U.", "limits": "There is no silicon channel, gate metal or fixed charge, and the layer was put at the interface by hand. The potentials have no explicit long-range electrostatics. PET-MAD's energies favour large dipoles more than r²SCAN's do, so it probably exaggerates differences between layers. The slab's free faces can set its gap. The melt's height is fixed by an assumed volume for each oxide, which the added thickness mostly repeats.", "note": "This is one small glass. Its step scatters from glass to glass by 0.6 to 1.2 V, depending on the layer, so only the mean of many is a prediction. A state's shares are as the DFT code divides it among the atoms, and another division would give other shares.", "zero_of_the_shifts": "The blank only adds HfO₂ to HfO₂, which should shift nothing, yet its vacuum step lies 0.26 ± 0.05 V from that of the stack with no layer, for an unknown cause. So the zero of these shifts is unsure by about that much, and those from the blank were mostly more negative than the measured ones.", "threshold_shift_of_all_cells_V": {"mean": -0.305, "standard_error": 0.071, "cells": 121, "mean_from_the_stack_with_no_layer": -0.029}, "r2SCAN": {"vacuum_step_hafnia_less_silica_eV": -1.021, "slab_gap_eV": 1.288, "highest_filled_state_shares": {"O": 0.94, "Si": 0.0, "Hf": 0.05, "U": 0.01, "Te": 0.0}, "lowest_empty_state_shares": {"O": 0.07, "Si": 0.0, "Hf": 0.0, "U": 0.93, "Te": 0.0}, "threshold_shift_V": -0.524, "largest_force_left_eV_per_angstrom": 1.559, "dopants": {"Te": {"effective_coordination_number": 2.99, "oxygen_bond_angstrom": 1.879, "share_of_its_oxygens_on_Si": 0.17, "share_of_its_oxygens_on_Hf": 0.5}, "U": {"effective_coordination_number": 4.29, "oxygen_bond_angstrom": 2.006, "share_of_its_oxygens_on_Si": 0.35, "share_of_its_oxygens_on_Hf": 0.31}}, "Si_O_Si_bridges": 39, "oxygens_on_one_Si": 18, "O_O_bonds": 0}, "structure_from_the_learned_potentials": {"cell_angstrom": [10.5, 10.5, 31.0], "elements": "O Si Si Si O O O Si O O O O O O O Si O O Si Si O O Si O O Si O O Si O Si O Si O Si O O O Si O O O O O Si Si O O O Si O O O O Si O O Si O O O O O Si O Si O Si Si Si O O O O O Hf O Hf O O Hf Hf Hf Hf Hf O O O Hf O O O O Hf O Hf O O O O O O O O O O O O O Hf O Hf Hf O Hf Hf O O O O Hf Hf O O O Hf O O Hf O Hf Hf Hf O O O Hf O O O O Hf O O O O U O O O O U O U O O Te O O O U O O O O O O Te O U O O U O", "tags": "111010100110101011000100100011101000011111101111011010101000010100111010111121111111212121222221221212221222122122211111211122211122221122122121111111111111111111111111111111", "positions_angstrom": [[9.885, 9.89, 16.34], [5.899, 8.388, 10.492], [2.991, 7.883, 11.305], [6.634, 8.382, 7.724], [6.288, 2.055, 10.339], [3.826, 2.789, 9.039], [6.788, 8.659, 11.79], [9.465, 2.589, 8.492], [0.504, 2.255, 8.028], [3.005, 6.233, 11.181], [9.6, 8.414, 10.797], [0.215, 10.23, 7.986], [1.288, 9.341, 18.079], [9.564, 5.928, 6.304], [4.284, 8.713, 10.705], [0.152, 10.073, 6.35], [9.779, 7.4, 13.276], [0.455, 1.544, 14.847], [8.408, 1.641, 6.055], [4.251, 2.934, 7.499], [5.741, 6.997, 7.726], [2.343, 10.251, 14.368], [5.97, 5.375, 7.647], [7.142, 5.053, 6.583], [9.656, 4.216, 17.212], [5.689, 0.572, 6.317], [8.088, 7.968, 7.181], [10.138, 7.206, 8.615], [7.816, 4.399, 12.867], [1.668, 8.267, 10.383], [6.208, 5.272, 10.602], [8.391, 1.663, 7.69], [4.802, 2.743, 10.414], [6.766, 9.087, 9.166], [2.854, 0.858, 6.363], [1.548, 0.157, 5.691], [4.211, 0.313, 5.647], [1.42, 1.144, 10.179], [0.242, 7.48, 10.096], [5.759, 6.782, 10.42], [5.061, 4.215, 11.084], [1.056, 6.663, 17.776], [0.445, 5.974, 10.695], [4.683, 4.481, 7.2], [1.122, 0.578, 13.721], [2.162, 2.13, 11.257], [1.608, 1.693, 12.676], [9.028, 2.425, 10.042], [3.076, 2.492, 6.438], [7.795, 1.961, 11.024], [1.37, 5.349, 13.057], [6.43, 4.784, 9.083], [7.567, 5.234, 11.477], [9.149, 4.119, 8.095], [1.445, 6.386, 20.847], [2.651, 0.53, 7.973], [5.691, 0.968, 17.327], [9.586, 7.378, 7.082], [9.504, 0.503, 5.656], [8.792, 3.213, 5.656], [6.974, 1.133, 5.466], [1.861, 3.725, 11.01], [6.045, 9.573, 6.811], [4.787, 5.029, 19.021], [5.433, 1.809, 7.354], [8.686, 4.574, 6.602], [7.849, 2.849, 12.385], [3.136, 8.818, 14.419], [1.705, 5.275, 11.454], [1.196, 0.878, 8.607], [4.733, 9.011, 14.588], [10.424, 8.464, 6.184], [4.858, 2.84, 21.903], [2.78, 1.607, 20.33], [7.379, 8.941, 16.852], [7.58, 3.912, 18.066], [9.997, 1.203, 23.718], [3.0, 3.39, 21.337], [4.75, 7.835, 21.859], [8.273, 7.756, 21.828], [2.926, 8.039, 17.842], [9.911, 3.738, 21.378], [9.874, 9.089, 21.276], [6.393, 9.099, 21.304], [6.497, 4.982, 25.107], [1.254, 4.866, 15.737], [4.748, 8.934, 25.471], [4.684, 10.305, 21.276], [4.748, 7.566, 24.001], [6.071, 6.382, 15.952], [2.993, 3.732, 23.521], [6.497, 6.45, 23.712], [10.0, 3.731, 23.524], [9.996, 4.981, 25.11], [2.995, 1.202, 23.716], [8.279, 1.268, 19.985], [4.744, 3.685, 25.472], [1.25, 8.931, 25.473], [4.39, 6.479, 18.343], [9.996, 6.45, 23.717], [0.06, 5.561, 20.464], [1.249, 3.684, 25.484], [1.246, 0.874, 25.534], [8.247, 0.877, 25.532], [5.937, 5.243, 20.211], [8.243, 6.129, 25.53], [6.504, 3.73, 23.524], [4.748, 0.875, 25.526], [7.742, 6.044, 18.206], [4.748, 2.316, 24.0], [6.504, 8.979, 23.518], [8.164, 6.306, 20.252], [1.246, 7.566, 23.998], [1.246, 6.127, 25.531], [8.248, 7.568, 23.999], [1.271, 0.771, 19.307], [2.552, 7.954, 15.697], [6.428, 4.749, 13.666], [0.596, 1.799, 17.538], [1.195, 9.997, 20.963], [9.997, 10.228, 25.104], [3.112, 8.93, 21.266], [7.773, 9.488, 14.099], [8.257, 2.432, 21.821], [2.999, 6.451, 23.716], [6.499, 10.231, 25.103], [9.999, 8.98, 23.517], [9.621, 7.768, 19.586], [6.664, 3.74, 21.4], [1.158, 2.83, 21.971], [1.246, 2.318, 24.007], [8.249, 2.32, 24.005], [2.996, 10.227, 25.103], [8.252, 3.685, 25.482], [9.118, 4.783, 13.721], [7.377, 3.842, 16.014], [2.996, 4.98, 25.108], [6.501, 1.202, 23.713], [9.625, 10.236, 19.183], [4.749, 6.128, 25.534], [8.25, 8.934, 25.474], [6.221, 7.446, 17.695], [2.996, 8.979, 23.516], [1.066, 7.618, 21.9], [4.768, 8.823, 17.276], [9.751, 7.1, 15.961], [8.699, 9.22, 12.446], [8.337, 1.93, 17.98], [10.222, 2.062, 20.077], [6.538, 10.446, 19.61], [8.136, 0.456, 11.444], [9.844, 8.622, 17.702], [2.357, 5.273, 21.486], [6.205, 10.2, 15.613], [5.577, 4.266, 17.808], [8.163, 5.103, 21.92], [5.751, 4.599, 15.452], [8.104, 1.246, 15.382], [3.773, 1.911, 11.341], [8.54, 4.165, 19.804], [0.124, 6.166, 14.464], [2.809, 8.164, 12.914], [3.508, 9.389, 19.332], [5.496, 1.026, 14.642], [8.267, 10.28, 21.444], [0.002, 10.107, 13.075], [6.569, 2.522, 19.713], [0.922, 4.77, 17.617], [6.714, 7.817, 19.734], [4.712, 0.725, 19.051], [2.361, 7.348, 19.89], [3.591, 4.11, 19.5], [9.606, 1.737, 16.336], [3.126, 1.056, 18.034]]}, "structure_after_r2SCAN": {"cell_angstrom": [10.5, 10.5, 31.0], "elements": "O Si Si Si O O O Si O O O O O O O Si O O Si Si O O Si O O Si O O Si O Si O Si O Si O O O Si O O O O O Si Si O O O Si O O O O Si O O Si O O O O O Si O Si O Si Si Si O O O O O Hf O Hf O O Hf Hf Hf Hf Hf O O O Hf O O O O Hf O Hf O O O O O O O O O O O O O Hf O Hf Hf O Hf Hf O O O O Hf Hf O O O Hf O O Hf O Hf Hf Hf O O O Hf O O O O Hf O O O O U O O O O U O U O O Te O O O U O O O O O O Te O U O O U O", "tags": "111010100110101011000100100011101000011111101111011010101000010100111010111121111111212121222221221212221222122122211111211122211122221122122121111111111111111111111111111111", "positions_angstrom": [[9.151, 9.749, 16.498], [5.821, 8.404, 10.423], [2.909, 7.868, 11.126], [6.634, 8.382, 7.724], [6.257, 2.066, 10.38], [3.826, 2.789, 9.039], [6.582, 8.795, 11.781], [9.465, 2.589, 8.492], [0.504, 2.255, 8.028], [2.933, 6.216, 11.056], [9.465, 8.281, 10.85], [0.215, 10.23, 7.986], [0.606, 8.881, 18.062], [9.564, 5.928, 6.304], [4.195, 8.667, 10.473], [0.152, 10.073, 6.35], [9.812, 7.381, 13.451], [0.159, 1.412, 14.931], [8.408, 1.641, 6.055], [4.251, 2.934, 7.499], [5.741, 6.997, 7.726], [2.019, 10.056, 14.416], [5.97, 5.375, 7.647], [7.142, 5.053, 6.583], [9.365, 3.848, 17.291], [5.689, 0.572, 6.317], [8.088, 7.968, 7.181], [10.138, 7.206, 8.615], [7.73, 4.379, 12.908], [1.555, 8.262, 10.281], [6.171, 5.265, 10.599], [8.391, 1.663, 7.69], [4.756, 2.738, 10.429], [6.766, 9.087, 9.166], [2.854, 0.858, 6.363], [1.548, 0.157, 5.691], [4.211, 0.313, 5.647], [1.401, 1.126, 10.193], [0.154, 7.437, 10.106], [5.781, 6.795, 10.457], [5.008, 4.225, 11.077], [0.808, 6.089, 17.758], [0.365, 5.941, 10.711], [4.683, 4.481, 7.2], [0.908, 0.542, 13.782], [2.097, 2.092, 11.318], [1.544, 1.613, 12.744], [9.004, 2.419, 10.043], [3.076, 2.492, 6.438], [7.775, 1.97, 11.028], [1.379, 5.367, 13.033], [6.43, 4.784, 9.083], [7.499, 5.227, 11.53], [9.149, 4.119, 8.095], [0.922, 5.884, 21.017], [2.651, 0.53, 7.973], [5.267, 0.477, 17.181], [9.586, 7.378, 7.082], [9.504, 0.503, 5.656], [8.792, 3.213, 5.656], [6.974, 1.133, 5.466], [1.79, 3.684, 11.05], [6.045, 9.573, 6.811], [4.215, 4.477, 19.052], [5.433, 1.809, 7.354], [8.686, 4.574, 6.602], [7.849, 2.842, 12.406], [2.761, 8.609, 14.273], [1.654, 5.255, 11.432], [1.196, 0.878, 8.607], [4.291, 8.684, 14.84], [10.424, 8.464, 6.184], [4.212, 2.339, 21.995], [2.124, 1.159, 20.345], [6.669, 8.525, 16.872], [7.003, 3.52, 18.144], [9.326, 0.719, 23.835], [2.382, 2.92, 21.426], [4.085, 7.38, 21.949], [7.542, 7.266, 21.952], [2.265, 7.612, 18.246], [9.281, 3.254, 21.468], [9.202, 8.538, 21.425], [5.756, 8.616, 21.427], [5.826, 4.498, 25.223], [0.889, 4.524, 15.593], [4.077, 8.45, 25.588], [4.101, 9.848, 21.426], [4.078, 7.082, 24.117], [5.437, 5.99, 15.995], [2.322, 3.248, 23.637], [5.826, 5.966, 23.829], [9.33, 3.248, 23.64], [9.326, 4.497, 25.226], [2.324, 0.719, 23.832], [7.656, 0.822, 20.046], [4.073, 3.201, 25.588], [0.579, 8.447, 25.589], [3.785, 5.941, 18.46], [9.325, 5.967, 23.833], [-0.363, 4.961, 20.598], [0.578, 3.2, 25.6], [0.575, 0.39, 25.65], [7.576, 0.393, 25.649], [5.376, 4.71, 20.23], [7.572, 5.645, 25.647], [5.833, 3.246, 23.64], [4.077, 0.391, 25.642], [7.106, 5.634, 18.266], [4.077, 1.832, 24.116], [5.834, 8.495, 23.634], [7.5, 5.859, 20.322], [0.575, 7.082, 24.114], [0.575, 5.644, 25.647], [7.577, 7.084, 24.115], [0.668, 0.21, 19.46], [1.856, 7.488, 15.095], [6.346, 4.664, 13.735], [0.122, 1.326, 17.688], [0.468, 9.511, 21.13], [9.326, 9.744, 25.22], [2.496, 8.586, 21.495], [7.618, 9.213, 14.116], [7.592, 1.946, 21.89], [2.328, 5.968, 23.833], [5.828, 9.747, 25.219], [9.328, 8.496, 23.633], [9.016, 7.239, 19.781], [6.012, 3.247, 21.517], [0.533, 2.4, 22.063], [0.575, 1.835, 24.124], [7.578, 1.836, 24.122], [2.325, 9.743, 25.219], [7.581, 3.202, 25.598], [9.021, 4.847, 13.773], [7.054, 3.591, 16.098], [2.325, 4.496, 25.224], [5.83, 0.718, 23.829], [8.911, 9.712, 19.223], [4.078, 5.644, 25.65], [7.58, 8.45, 25.59], [5.505, 7.013, 17.78], [2.325, 8.495, 23.632], [0.398, 7.082, 22.034], [3.973, 8.354, 17.645], [9.339, 7.058, 16.253], [8.532, 9.181, 12.44], [7.822, 1.554, 18.015], [9.586, 1.474, 20.208], [5.826, 9.967, 19.617], [8.109, 0.456, 11.468], [9.075, 8.289, 17.779], [1.989, 4.86, 21.558], [5.938, 9.927, 15.537], [5.006, 3.751, 17.804], [7.528, 4.605, 21.968], [5.468, 4.245, 15.361], [7.747, 1.072, 15.313], [3.72, 1.918, 11.37], [8.013, 3.714, 19.831], [0.114, 6.072, 14.491], [2.756, 8.256, 12.69], [2.53, 9.277, 19.526], [5.297, 0.653, 14.4], [7.591, 9.781, 21.46], [-0.242, 10.139, 13.04], [5.966, 2.039, 19.773], [0.666, 4.246, 17.502], [6.06, 7.387, 19.797], [4.153, 0.323, 19.036], [1.791, 6.958, 20.103], [3.037, 3.534, 19.547], [9.196, 1.453, 16.411], [2.781, 0.812, 17.951]]}, "run_times": ["melt and quench of 2 cells with the learned potential PET-MAD, 64 runs (174 atoms): 2,227 to 6,177 s each on 4 vCPUs (AMD EPYC, Intel Xeon).", "r²SCAN relaxation, 127 runs (174 atoms): 573 to 6,241 s each on 16 vCPUs (AMD EPYC, Intel Xeon).", "HSE06 single point, 4 runs (174 atoms): 844 to 1,177 s each on 16 vCPUs (AMD EPYC)."]}